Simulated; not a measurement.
{"formula": "Ca3Rh2Sn7", "space_group": "Cmmm", "property": "Mössbauer parameters", "of": {"nucleus": "119Sn"}, "method": {"name": "r²SCAN", "program": "dft", "known_error": "In our tests its isomer shifts missed 27 measured ones by 0.12 mm/s on average, and its splittings were typically a quarter off, and too large for tin(II)."}, "notes": ["The parameters are for atoms at rest. Velocities are for the γ ray of 23.87 keV. The splitting has the sign of eQVzz, for the excited level's tabulated quadrupole moment Q of −132 mb (Stone, IAEA, INDC(NDS)-0833, 2021). A site's number counts its element's sites in the structure's order.", "The isomer shift is against CaSnO₃ or SnO₂, from the density at the nucleus by a straight line that is fitted to the measured shifts of 27 sites. How well it ranks similar crystals hasn't been tested.", "Spin–orbit coupling is left out, which can move the gradients at and beside Sn. In our tests it moved some heavy elements' by next to nothing, and Bi's in Bi₂Se₃ by over half.", "Where the asymmetry is near 1, the signs and Vzz's axis say little."], "structure": {"cell": {"a": 4.618, "b": 27.954, "c": 4.67}, "sites": [["Ca", "2a", 0, 0, 0], ["Ca", "4j", 0, 0.3191, 0.5], ["Rh", "4i", 0, 0.128, 0], ["Sn", "2c", 0.5, 0, 0.5], ["Sn", "4i", 0, 0.2195, 0], ["Sn", "4i", 0, 0.4148, 0], ["Sn", "4j", 0, 0.0854, 0.5]], "relaxed_in": "r²SCAN", "starting_structure": "a calculated one from the Alexandria database"}, "values": {"sites": {"Sn1": {"isomer_shift_mm_per_s": 2.42, "quadrupole_splitting_mm_per_s": -0.56, "Vzz_1e21_V_per_m2": 6.74, "asymmetry": 0.07, "Vzz_axis": "along b"}, "Sn2": {"isomer_shift_mm_per_s": 1.96, "quadrupole_splitting_mm_per_s": 1.01, "Vzz_1e21_V_per_m2": -10.6, "asymmetry": 0.97, "Vzz_axis": "along b (towards a neighbouring Rh)"}, "Sn3": {"isomer_shift_mm_per_s": 2.14, "quadrupole_splitting_mm_per_s": -2.03, "Vzz_1e21_V_per_m2": 24.2, "asymmetry": 0.3, "Vzz_axis": "along c"}, "Sn4": {"isomer_shift_mm_per_s": 2.09, "quadrupole_splitting_mm_per_s": -1.83, "Vzz_1e21_V_per_m2": 21.5, "asymmetry": 0.38, "Vzz_axis": "along a"}}, "mean_isomer_shift_mm_per_s": 2.12}, "ground_state": {"method": "r²SCAN", "program": "dft", "energy_above_hull_meV_per_atom": 64, "magnetic_order": "none"}, "notes_on_the_results": {"notes": ["By Löwdin's projections, Sn2's valence shell holds 1.42 s and 2.96 p electrons, of which the p orbital along the axis of Vzz holds 0.99 electrons, and the two across it 0.99 each on average; Sn3's valence shell holds 1.46 s and 2.65 p electrons, of which the p orbital along the axis of Vzz holds 0.74 electrons, and the two across it 0.96 each on average; Sn4's valence shell holds 1.45 s and 2.67 p electrons, of which the p orbital along the axis of Vzz holds 0.76 electrons, and the two across it 0.95 each on average. These counts move charge from anions to cations, so they compare only between sites with like neighbours, and to about 0.03 electron. In our tests such counts followed large changes of a gradient, but not always those of about 10%. In a few test crystals an s electron was worth about +3.6 mm/s of shift, and a p electron −0.4.", "The remaining notes are on the crystal's structure and ground state.", "The crystal's relaxation began in space group P2/m with 12 atoms in the primitive cell, and ended within 0.03 Å of the higher symmetry of space group Cmmm."]}, "run_times": {"this_property": ["r²SCAN single point with electric field gradients, 2 runs (12 atoms): 11 s (324 k-points) and 42 s (672 k-points) on 16 vCPUs.", "r²SCAN single point (12 atoms, 324 k-points): 17 s on 16 vCPUs (AMD EPYC).", "Together these used 19 vCPU-minutes."]}}